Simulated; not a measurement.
{"formula": "PbMgF6", "space_group": "R-3", "property": "phonon spectrum", "method": {"name": "harmonic phonons by finite displacements in r²SCAN", "program": "Our DFT code for the forces and phonopy 4.13 for the interpolation, with our own scripts for the force constants and sums", "known_error": "In our tests of r²SCAN on insulators without moments, the highest optical frequency at Γ, without any longitudinal shift, was typically 1.3% from the measured one (91 crystals) and the entropy at 298 K 1.2% (62), with nine in ten within about 6 and 4%, but one soft polar mode was 30% too low."}, "notes": ["The force constants are from frozen waves at 8 distinct wavevectors, on a superlattice that is at least 15 Å across.", "The LO–TO splitting is from Born charges and ε∞ found by perturbation theory in our DFT code with r²SCAN.", "The optical frequencies at Γ are without the shift of the longitudinal modes.", "The sums over the modes are given whether or not the crystal survives to each temperature, and leave out anharmonicity and thermal expansion.", "An instability between the calculated wavevectors could be missed, as could a weak one to a uniform strain.", "The Debye temperature is that of a Debye spectrum with the same mean frequency, and can lie far from the usual one, which rests on the sound waves.", "The dispersion's lines are in the reciprocal axes of the conventional cell, and run from Γ up to the wave that doubles the primitive cell. A point with * is interpolated, which is least sure for the lowest branches, and can make a real mode imaginary. At ζ = 0 the longitudinal modes have their shift for that direction.", "Wavevectors q are in the reciprocal axes of the conventional cell.", "The vibrations are calculated without spin–orbit coupling, which can shift them with such heavy atoms.", "The remaining notes are on the crystal's structure and ground state.", "The gap of a halide in r²SCAN is typically 25 to 35% too narrow, by our tests."], "caution": "The crystal's structure or ground state is in some doubt; see the notes after the results.", "values": {"has_imaginary_modes": false, "highest_frequency_cm-1": 607, "optical_frequencies_at_gamma_cm-1": [124, 124, 131, 131, 156, 184, 184, 202, 208, 239, 260, 260, 359, 359, 369, 430, 430, 515, 519, 519, 565], "highest_longitudinal_frequency_at_gamma_cm-1": 607, "frequencies_at_zone_boundary_cm-1": {"q = (0, 1/2, 1)": [48, 51, 70, 123, 136, 140, 146, 155, 170, 188, 207, 208, 226, 233, 268, 373, 377, 409, 431, 515, 517, 519, 524, 553], "q = (1/2, 0, 1/2)": [66, 79, 103, 104, 120, 124, 134, 167, 184, 200, 202, 228, 235, 247, 275, 346, 356, 390, 462, 468, 492, 493, 569, 589], "q = (0, 0, 3/2)": [77, 77, 97, 110, 110, 146, 146, 165, 199, 199, 208, 213, 244, 244, 254, 355, 355, 381, 466, 466, 492, 492, 577, 596]}, "dispersion_cm-1": {"(ζ, 0, 0)": {"ζ = 0": [0, 0, 0, 124, 124, 131, 142, 156, 184, 202, 207, 212, 239, 260, 260, 359, 369, 392, 430, 430, 515, 519, 565, 597], "ζ = 3/8*": [52, 66, 77, 118, 122, 131, 141, 159, 177, 194, 215, 224, 232, 244, 269, 357, 358, 393, 446, 463, 500, 510, 566, 584], "ζ = 3/4": [47, 74, 91, 115, 117, 135, 152, 169, 176, 195, 204, 213, 241, 248, 263, 354, 375, 382, 452, 467, 493, 517, 566, 583], "ζ = 9/8*": [56, 63, 83, 115, 121, 137, 144, 172, 188, 194, 201, 220, 245, 248, 255, 358, 364, 383, 444, 466, 500, 509, 571, 591], "ζ = 3/2": [48, 51, 70, 123, 136, 140, 146, 155, 170, 188, 207, 208, 226, 233, 268, 373, 377, 409, 431, 515, 517, 519, 524, 553]}, "(ζ, ζ, 0)": {"ζ = 0": [0, 0, 0, 124, 124, 131, 142, 156, 184, 202, 207, 212, 239, 260, 260, 359, 369, 392, 430, 430, 515, 519, 565, 597], "ζ = 1/6*": [37, 58, 65, 116, 120, 138, 142, 164, 174, 190, 212, 229, 233, 252, 263, 353, 364, 391, 441, 451, 502, 518, 566, 587], "ζ = 1/4": [50, 73, 86, 117, 120, 133, 139, 158, 177, 189, 217, 223, 236, 248, 261, 353, 370, 391, 454, 464, 492, 517, 562, 579], "ζ = 1/3*": [60, 72, 83, 114, 125, 139, 142, 153, 175, 193, 206, 216, 237, 248, 256, 361, 380, 392, 454, 472, 501, 517, 553, 570], "ζ = 1/2": [48, 51, 70, 123, 136, 140, 146, 155, 170, 188, 207, 208, 226, 233, 268, 373, 377, 409, 431, 515, 517, 519, 524, 553]}, "(0, 0, ζ)": {"ζ = 0": [0, 0, 0, 124, 124, 131, 131, 181, 184, 184, 207, 234, 239, 260, 260, 359, 359, 385, 430, 430, 519, 519, 565, 607], "ζ = 3/8*": [23, 23, 35, 123, 123, 132, 132, 179, 187, 187, 204, 235, 239, 258, 258, 358, 358, 385, 434, 434, 517, 517, 567, 606], "ζ = 3/4*": [47, 47, 65, 120, 120, 137, 137, 175, 192, 192, 201, 229, 246, 253, 253, 357, 357, 384, 444, 444, 510, 510, 570, 602], "ζ = 9/8*": [67, 67, 88, 114, 114, 143, 143, 169, 197, 197, 203, 220, 247, 247, 252, 355, 355, 382, 457, 457, 499, 499, 575, 598], "ζ = 3/2": [77, 77, 97, 110, 110, 146, 146, 165, 199, 199, 208, 213, 244, 244, 254, 355, 355, 381, 466, 466, 492, 492, 577, 596]}}, "density_of_states": {"bin_width_cm-1": 40, "percent_of_modes": [1, 9, 7, 14, 11, 12, 8, 0, 3, 9, 2, 6, 9, 2, 6, 0]}, "mean_frequency_cm-1": 275, "mean_frequency_by_element_cm-1": {"Pb": 141, "Mg": 336, "F": 288}, "debye_temperature_of_the_mean_frequency_K": 528, "widest_gap_cm-1": 71, "branch_groups": [{"branches": 15, "range_cm-1": [0, 275], "kinetic_energy_percent": {"F": 78, "Pb": 17}}, {"branches": 3, "range_cm-1": [346, 409], "kinetic_energy_percent": {"Mg": 67, "F": 29}}, {"branches": 6, "range_cm-1": [430, 607], "kinetic_energy_percent": {"F": 91}}], "zero_point_energy_meV_per_atom": 51.2, "vibrational_free_energy_meV_per_atom": {"50 K": 51, "100 K": 48, "200 K": 35, "298 K": 13, "600 K": -93, "1000 K": -291}, "vibrational_entropy_J_per_K_mol_atoms": {"50 K": 2.4, "100 K": 7.6, "200 K": 17.5, "298 K": 25.3, "600 K": 41.1, "1000 K": 53.5}, "isochoric_heat_capacity_J_per_K_mol_atoms": {"50 K": 4.6, "100 K": 10.7, "200 K": 17.8, "298 K": 21.0, "600 K": 23.8, "1000 K": 24.5}, "isochoric_specific_heat_at_298_K_J_per_g_K": 0.485, "mean_on_site_force_constant_N_per_m": {"Pb": 482, "Mg": 180, "F": 122}, "rms_displacement_along_one_axis_at_298_K_Å": {"Pb": 0.09, "Mg": 0.097, "F": 0.125}, "rms_displacement_along_one_axis_at_0_K_Å": {"Pb": 0.032, "Mg": 0.052, "F": 0.067}, "rms_displacement_by_axis_at_298_K_Å": {"Pb": {"c": 0.085, "perpendicular to c": 0.092}, "Mg": {"c": 0.092, "perpendicular to c": 0.099}, "F": {"c": 0.128, "perpendicular to c": 0.124}}}, "structure": {"cell": {"a": 5.185, "c": 14.162}, "sites": [["Pb", "3a", 0, 0, 0], ["Mg", "3b", 0, 0, 0.5], ["F", "18f", 0.0093, 0.3714, 0.2482]], "relaxed_in": "r²SCAN", "starting_structure": "a measured one from the Crystallography Open Database"}, "ground_state": {"method": "r²SCAN", "program": "our DFT code", "energy_above_hull_meV_per_atom": 0, "magnetic_order": "none"}, "repeats": [{"of": "harmonic phonons", "report": ["VASP repeated the harmonic phonons with r²SCAN, on our DFT code's structure, at all its wavevectors. The Born charges and ε∞ are our DFT code's.", "Stability of the harmonic phonons in r²SCAN: no mode is imaginary at the wavevectors that were calculated, and the interpolation finds none between them, though it can miss a weak instability to a uniform strain.", "At Γ the optical modes are at 123 (×2), 131 (×2), 156, 185 (×2), 203, 207, 239, 260 (×2), 359 (×2), 369, 430 (×2), 515, 520 (×2) and 566 cm⁻¹. That is without the field of a longitudinal wave, with which the highest is 607 cm⁻¹. No mode elsewhere is higher.", "On the zone's boundary, where a wave doubles the cell, the lowest mode at each point is 49 cm⁻¹ at q = (0, 1/2, 1), 67 cm⁻¹ at q = (1/2, 0, 1/2) and 78 cm⁻¹ at q = (0, 0, 3/2). The softest has 70% of its kinetic energy on Pb and 23% on F. Here q is in the reciprocal axes of the conventional cell.", "Branches, with each element's share of their kinetic energy: 15 from 0 to 275 cm⁻¹ (78% F, 17% Pb); 3 from 347 to 409 cm⁻¹ (67% Mg, 28% F); 6 from 430 to 607 cm⁻¹ (91% F). The widest gap between them spans 72 cm⁻¹. The lowest gap runs from 275 to 347 cm⁻¹, and the frequency of its upper edge is 1.26 times that of its lower edge.", "The mean frequency is 275 cm⁻¹. By element it is 141 for Pb, 336 for Mg and 288 for F. At 298 K the root-mean-square displacement along one axis, averaged over all directions, is 0.090 Å for Pb, 0.097 Å for Mg and 0.125 Å for F.", "The zero-point energy is 51.2 meV per atom, and the vibrational free energy, with it, is 13 meV per atom at 298 K, −93 at 600 K and −291 at 1000 K. At 298 K the entropy is 25.3 and the heat capacity at constant volume 21.0 J/(K·mol of atoms), which is 84% of 3R. These leave out anharmonicity and thermal expansion.", "For this check both codes moved the atoms by about 0.025 Å, and not the first run's 0.003, so our test by energy that the electrons kept their state is looser. VASP's energy at rest isn't tested, since the codes' energies can't be compared.", "VASP repeated the forces on our DFT code's structure."], "run_times": {"this_calculation": ["Our DFT code, r²SCAN single point, 42 runs: from 11 s (8 atoms, 128 k-points) to 33 s (16 atoms, 64 k-points) on 4 vCPUs (Intel Xeon), summing to 16 min.", "Our DFT code, r²SCAN single point, 48 runs (32 atoms, 32 k-points): 7 to 29 s each on 16 vCPUs, summing to 11 min.", "phonopy, phonon spectrum and thermal properties from given force constants (8 atoms): 4 s on 4 vCPUs (Intel Xeon)."]}}], "notes_on_the_results": {"notes": ["The zone's boundary is listed only where a wave doubles the cell. The softest mode there has 70% of its kinetic energy on Pb and 23% on F.", "The remaining notes are on the crystal's structure and ground state.", "Learned potentials relaxed some other structures of this formula and put them higher, and DFT didn't calculate them, so one may still be lower."]}, "run_times": {"this_property": ["Our DFT code, r²SCAN single point, 28 runs: from 8 s (8 atoms, 128 k-points) to 23 s (16 atoms, 64 k-points) on 4 vCPUs (AMD EPYC), summing to 7.8 min.", "Our DFT code, r²SCAN single point, 48 runs (32 atoms, 32 k-points): 6 to 26 s each on 16 vCPUs, summing to 11 min.", "Our DFT code, r²SCAN single point, 15 runs (16 atoms, 64 k-points): 28 to 30 s each on 4 vCPUs (Intel Xeon), summing to 7.1 min.", "Our DFT code, r²SCAN DFPT permittivity and Born charges with their ground state (8 atoms, 98 k-points, further k-points of its own for the field's response): 8 s on 16 vCPUs (AMD EPYC).", "phonopy, phonon spectrum and thermal properties from given force constants (8 atoms): 3 s on 4 vCPUs (Intel Xeon).", "phonopy, phonon density of states from given force constants (8 atoms): 2 s on 4 vCPUs (Intel Xeon).", "phonopy, phonon dispersion from given force constants (8 atoms): 1 s on 4 vCPUs (Intel Xeon).", "Together these used 3.9 vCPU-hours."]}}